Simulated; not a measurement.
{"formula": "Rb3LiMn2Cl8", "space_group": "P-3m1", "property": "Bader charges", "method": {"name": "r²SCAN+U+rVV10 (U = 1.7 eV on Mn), with Bader's analysis of the density", "program": "our DFT code", "known_error": "In our tests on over 100 crystals, our DFT code's and VASP's mean charges of an element differed by 0.01 e in the median, and by about 0.3 e at most, in perchlorates, where our DFT code's match a calculation with all the electrons."}, "notes": ["A Bader charge is not an oxidation state: in a salt it's usually smaller, and in an alloy it also counts how the atoms share the space.", "Our own script averages the atoms' charges, and gives any maximum of the density on a bond between two like atoms of a non-metal or metalloid to those atoms.", "The remaining notes are on the crystal's structure and ground state.", "In our tests on five chlorides and bromides, the gap in r²SCAN with a U was up to 1.5 eV too narrow.", "r²SCAN+U+rVV10 can choose the wrong magnetic order, or give one to a crystal that really has none."], "structure": {"cell": {"a": 7.065, "c": 9.139}, "sites": [["Rb", "1a", 0, 0, 0], ["Rb", "2d", "1/3", "2/3", 0.3841], ["Li", "1b", 0, 0, 0.5], ["Mn", "2d", "1/3", "2/3", 0.7936], ["Cl", "2d", "1/3", "2/3", 0.0454], ["Cl", "6i", 0.1609, 0.8391, 0.6766]], "relaxed_in": "r²SCAN+U+rVV10 (U = 1.7 eV on Mn)", "starting_structure": "a calculated one from the Alexandria database"}, "values": {"mean_charges_e": {"Rb": 0.88, "Li": 0.92, "Mn": 1.4, "Cl": -0.79}, "mean_basin_volumes_Å3": {"Rb": 28.9, "Li": 3.6, "Mn": 13.8, "Cl": 34.7}}, "ground_state": {"method": "r²SCAN+U+rVV10", "program": "our DFT code", "energy_above_hull_meV_per_atom": 61, "magnetic_order": "antiferromagnetic"}, "run_times": {"this_property": ["Our DFT code, r²SCAN+U+rVV10 single point with Bader charges (28 atoms, 72 k-points, spin-polarised): 32 s on 16 vCPUs (AMD EPYC)."]}}